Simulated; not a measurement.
{"formula": "AlBr3", "space_group": "P2_1/c", "property": "relaxed structure and ground state", "method": {"name": "revPBE+D3", "program": "dft", "in_general": "The crystal is relaxed with density functional theory in a plane-wave PAW code, using revPBE+D3, with spin. That is revPBE, a GGA functional, with the D3(BJ) correction for dispersion forces. DFT starts from a learned potential's guess (PET-MAD or PET-OMat) where that lies near the starting structure, and from the starting structure too where the guess goes far. A few collinear magnetic orders are tried wherever a moment survives, and the relaxation keeps the starting symmetry unless such an order lowers it. All this is at 0 K, for perfectly ordered crystals, without zero-point energy, spin–orbit coupling or a Hubbard U."}, "structure": {"cell": {"a": 7.429, "b": 6.895, "c": 10.018, "beta": 96.68}, "sites": [["Al", "4e", 0.202, 0.0951, 0.0482], ["Br", "4e", 0.078, 0.572, 0.3445], ["Br", "4e", 0.2496, 0.0901, 0.5042], ["Br", "4e", 0.413, 0.5896, 0.6689]], "relaxed_in": "revPBE+D3", "starting_structure": "a measured one from the Crystallography Open Database", "before_relaxation": {"space_group": "P2_1/c", "cell": {"a": 7.525, "b": 7.095, "c": 10.301, "beta": 96.45}, "sites": [["Al", "4e", 0.1975, 0.0918, 0.0508], ["Br", "4e", 0.0815, 0.5686, 0.3537], ["Br", "4e", 0.2499, 0.1075, 0.5096], ["Br", "4e", 0.4007, 0.5847, 0.6676]]}}, "values": {"volume_Å3_per_atom": 31.85, "density_g_per_cm3": 3.48, "formation_energy_eV_per_atom": -1.037, "band_gap_eV": 4.05, "least_direct_gap_eV": 4.05, "magnetic_order": "none"}, "measured": ["Measured at 293 K: a = 7.525 Å, b = 7.095 Å, c = 10.301 Å and β = 96.45° (Acta Chemica Scandinavica, 1997; COD 1557154). The relaxed volume is 6.7% smaller. In the measured cell, the relaxed fractional coordinates put every atom within 0.14 Å of its measured place."], "notes_on_the_results": {"notes": ["Relaxed AlBr₃: space group P2_1/c, 16 atoms in the primitive cell, 31.85 Å³ per atom, 3.48 g/cm³", "Neighbours: Al has 4 Br at 2.25 to 2.46 Å [AlBr₄ tetrahedron, angles 95 to 122°]. Br1 has 2 Al at 2.43 and 2.46 Å (85° apart). Br2 has 1 Al at 2.25 Å. Br3 has 1 Al at 2.26 Å. The shortest Al–Al distance is 3.32 Å.", "The strongest bonds, judged by their lengths, form separate Al₂Br₆ groups, and the shortest contact between those is Al–Br at 3.79 Å.", "Formation energy: −1.037 eV per atom, from fcc Al (space group Fm-3m) and solid Br₂ (space group Cmce).", "Magnetism: no moments survive from a start with parallel spins.", "Band gap (revPBE+D3): 4.05 eV, direct, at Γ. The valence bands are as high at a point near k = (0, 0.27, 0), to within 0.01 eV. Here k is in the reciprocal axes of the conventional cell."]}, "run_times": {"this_calculation": ["revPBE+D3 single point (16 atoms, 18 k-points, spin-polarised): 8 s on 4 vCPUs (AMD EPYC).", "revPBE+D3 relaxation (16 atoms, 18 k-points, 8 steps): 12 s on 4 vCPUs (AMD EPYC).", "revPBE+D3 relaxation (16 atoms, 72 k-points, 2 steps): 6 s on 16 vCPUs (Intel Xeon).", "revPBE+D3 single point with band energies (16 atoms, 18 k-points, bands at 70 k-points): 6 s on 16 vCPUs (AMD EPYC).", "revPBE+D3 single point with band energies (16 atoms, 18 k-points, bands at 15 k-points): 6 s on 4 vCPUs (Intel Xeon).", "s-dftd3, D3 dispersion energies at several volumes (16 atoms): 2 s on 4 vCPUs (AMD EPYC).", "Together these used 5.1 vCPU-minutes."]}}